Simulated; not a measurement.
{"formula": "Hf5TiC6", "space_group": "C2/m", "property": "Bader charges", "method": {"name": "r²SCAN, with Bader's analysis of the density", "program": "our DFT code", "known_error": "In our tests on over 100 crystals, our DFT code's and VASP's mean charges of an element differed by 0.01 e in the median, and by about 0.3 e at most, in perchlorates, where our DFT code's match a calculation with all the electrons."}, "notes": ["A Bader charge is not an oxidation state: in a salt it's usually smaller, and in an alloy it also counts how the atoms share the space.", "Our own script averages the atoms' charges, and gives any maximum of the density on a bond between two like atoms of a non-metal or metalloid to those atoms.", "Electrons between the atoms, as in an electride, count as an atom's unless the density has a maximum there.", "The values leave out spin–orbit coupling."], "values": {"mean_charges_e": {"Hf": 2.06, "Ti": 1.81, "C": -2.02}, "mean_basin_volumes_Å3": {"Hf": 11.0, "Ti": 8.4, "C": 13.7}}, "structure": {"cell": {"a": 5.627, "b": 9.749, "c": 5.627, "beta": 109.45}, "sites": [["Hf", "2a", 0, 0, 0], ["Hf", "4g", 0, 0.334, 0], ["Hf", "4h", 0, 0.1667, 0.5], ["Ti", "2d", 0, 0.5, 0.5], ["C", "4i", 0.2539, 0, 0.7471], ["C", "8j", 0.2463, 0.3358, 0.7463]], "relaxed_in": "r²SCAN", "starting_structure": "a calculated one from the Alexandria database"}, "ground_state": {"method": "r²SCAN", "program": "our DFT code", "energy_above_hull_meV_per_atom": 29, "magnetic_order": "none"}, "run_times": {"this_property": ["Our DFT code, r²SCAN single point with Bader charges (12 atoms, 600 k-points): 14 s on 16 vCPUs (AMD EPYC)."]}}